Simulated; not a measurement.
{"formula": "MnO", "space_group": "Fm-3m", "property": "relaxed structure and ground state", "method": {"name": "r²SCAN0", "program": "dft", "in_general": "The crystal is relaxed with density functional theory in a plane-wave PAW code, using r²SCAN0, a hybrid of r²SCAN with a quarter of exact exchange, with spin. DFT starts from a learned potential's guess (PET-MAD or PET-OMat) where that lies near the starting structure, and from the starting structure too where the guess goes far. A few collinear magnetic orders are tried wherever a moment survives, and the relaxation keeps the starting symmetry unless such an order lowers it. All this is at 0 K, for perfectly ordered crystals, without zero-point energy, spin–orbit coupling, a Hubbard U or long-range dispersion forces. Here r²SCAN relaxes each crystal first and searches its magnetic orders. r²SCAN0 then relaxes it again on a coarser k-mesh, and its energy is corrected to the usual mesh by the change that r²SCAN shows between the two. In HSE06, where we tested it, that leaves an error of about 2 meV per atom in an insulator, and up to 20 in a metal. Where both functionals give a crystal no moments and a gap of over 0.15 eV, and r²SCAN shows that the coarser mesh displaces its structure, that is corrected in the same way."}, "structure": {"cell": {"a": 4.414}, "sites": [["Mn", "4a", 0, 0, 0], ["O", "4b", 0.5, 0.5, 0.5]], "relaxed_in": "r²SCAN0", "starting_structure": "a measured one from the Crystallography Open Database", "before_relaxation": {"space_group": "Fm-3m", "cell": {"a": 4.446}, "sites": [["Mn", "4a", 0, 0, 0], ["O", "4b", 0.5, 0.5, 0.5]]}}, "values": {"volume_Å3_per_atom": 10.75, "density_g_per_cm3": 5.48, "formation_energy_eV_per_atom": -2.134, "band_gap_eV": 4.27, "least_direct_gap_eV": 4.93, "magnetic_order": "antiferromagnetic", "net_spin_moment_μB_per_formula_unit": 0.0, "largest_atomic_spin_moment_μB": 4.29}, "measured": ["Measured at an unlisted temperature: a = 4.446 Å (Zhang, Physics and Chemistry of Minerals, 1999; COD 9006658). The relaxed volume is 2.1% smaller."], "notes_on_the_results": {"notes": ["Relaxed MnO: space group Fm-3m, 2 atoms in the primitive cell, 10.75 Å³ per atom, 5.48 g/cm³", "Neighbours: Mn has 6 O at 2.21 Å [MnO₆ octahedron]. O has 6 Mn at 2.21 Å. The shortest Mn–Mn distance is 3.12 Å.", "Formation energy: −2.134 eV per atom, from antiferromagnetic δ-Mn (space group Im-3m, not its usual form) and O₂ molecules.", "Magnetism: antiferromagnetic, with no net moment. Spins are opposed in half of the Mn–Mn pairs at 3.12 Å and in all at 4.41 Å. The spins form alternating (111) layers, 2.5 Å apart. The pairs that O bridges at over 140° are Mn–O–Mn at 4.41 Å (180°), all opposed. The moments within atomic spheres, whose radii are about 0.4 of each atom's shortest bond and so grow with it, are Mn ±4.29 μB. r²SCAN searched the magnetic orders from six collinear starts, and its best with opposed spins was then relaxed in r²SCAN0, as were parallel spins. In r²SCAN0 it lies 62 meV per Mn below them. In r²SCAN itself, the best order with opposed spins lies 116 meV per Mn below parallel spins.", "This order strains the crystal by up to 1.2%, which is averaged out in the structure above.", "r²SCAN had relaxed the crystal to 10.74 Å³ per atom.", "Band gap (r²SCAN0): 4.27 eV, indirect. The least direct gap is 4.93 eV. That is in the zone of the magnetic cell, which is twice as large as the crystal's primitive cell and folds its bands. On this structure r²SCAN's gap is 1.71 eV, and its least direct gap is 2.33 eV."]}, "run_times": {"this_calculation": ["r²SCAN single point, 15 runs (spin-polarised): from 1 s (2 atoms, 7×7×7 k-mesh) to 14 s (4 atoms, 512 k-points, light settings) on 4 vCPUs (Intel Xeon), summing to 68 s.", "r²SCAN relaxation, 3 runs (spin-polarised): from 13 s (4 atoms, 196 k-points, 5 steps) to 44 s (2 atoms, 16×16×16 k-mesh, 4 steps) on 4 vCPUs (Intel Xeon), summing to 74 s.", "r²SCAN0 single point, 4 runs (spin-polarised): from 4 s (2 atoms, 6×6×6 k-mesh) to 20 s (4 atoms, 108 k-points) on 16 vCPUs (Intel Xeon), summing to 39 s.", "PBEsol+U single point, 3 runs (spin-polarised): from 1 s (4 atoms, 64 k-points) to 1 s (2 atoms, 5×5×5 k-mesh) on 4 vCPUs (Intel Xeon), summing to 3 s.", "PBEsol+U search for the lowest filling of the orbitals (2 atoms, 5×5×5 k-mesh, spin-polarised, light settings): 1 s on 4 vCPUs (Intel Xeon).", "r²SCAN0 relaxation, 2 runs (spin-polarised, 4 steps): 24 s (4 atoms, 108 k-points) and 44 s (2 atoms, 6×6×6 k-mesh) on 16 vCPUs (Intel Xeon).", "r²SCAN single point with band energies, 2 runs (4 atoms, 864 k-points, spin-polarised): 3 s (bands at 18 k-points) and 5 s (bands at 150 k-points) on 4 vCPUs (Intel Xeon).", "r²SCAN0 single point with band energies (4 atoms, 196 k-points, bands at 4 k-points, spin-polarised): 57 s on 16 vCPUs (Intel Xeon).", "Together these used 54 vCPU-minutes."]}}